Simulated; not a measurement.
{"material": "amorphous Hf₀.₈Sc₀.₂O₁.₉ on InGaSb₂", "family": "amorphous insulators on silicon, germanium and other cubic channels", "design": {"channel": "InGaSb2", "host": "Hf", "guest": "Sc", "share": 0.2, "nitrogen": 0}, "what": "one periodic stack of amorphous Hf₀.₈Sc₀.₂O₁.₉ and InGaSb₂(001), with two interfaces", "formula": "Ga24Hf48In24Sc12O126Sb40", "method": "A stack is periodic, with two abrupt interfaces on InGaSb₂(001), and has no native oxide, interlayer, hydrogen or fixed charge. Both of the channel's faces end in Ga and In. The insulator has just enough extra anions to take the electrons of the faces' cut bonds. The channel is an unstrained, ordered cell of eight atoms, and not a random alloy. The insulator was melted and quenched between the faces by the learned potential PET-MAD, with every mass set to 25 u, under restraints that keep the channel whole, its back bonds free of anions, the anions apart and the film unpolarised. Then r²SCAN relaxed it for up to about eight steps at one k-point, with the channel's inner planes held, and lined up the two sides by the potentials at their atoms. The insulator's edges are medians over 6 cells of the glass alone, which PET-MAD quenched and r²SCAN relaxed. They are from PBE0 with 1/ε∞ of exact exchange, in one snapshot of PET-MAD's zero-point and 300 K vibrations. The channel's edges are HSE06's at r²SCAN's lattice, with the valence edge raised as spin–orbit coupling raises r²SCAN's. The code is our DFT code, but for the channel's lattice and spin–orbit shift and the glass's ε∞, which are VASP's.", "check_against_measurements": {"summary": "This method failed its check, against internal photoemission from one group on 12 channels and photoemission from seven groups on silicon. Between channels, a change in the insulator's conduction edge over the channel's valence edge was 0.68 eV off (root mean square), where 0.5 was allowed and predicting no change gives 0.70. A change of insulator was 0.69 eV off for electrons, against 0.64, and 0.87 for holes, against 0.92. Without silica, both were about twice as far off as predicting no change. Against internal photoemission, the conduction edges of insulators other than silica lay 0.5 eV too low on silicon, on average, and 0.5 eV too high on germanium. Barriers for holes were 0.7 eV too high on average, and Al₂O₃'s and HfO₂'s on silicon 0.9 to 2.3 eV too high. Nine of the alloy channels weren't compared, SiGe among them. The channel's gap, which the barrier for electrons subtracts, is unchecked, as are the density, the permittivity and the bonds.", "properties": {}}, "caveats": ["The potential feels no long-range field, and it sets where the ions near the interface end up, and so the interface's dipole. Melting eight pairs again in r²SCAN moved their mean barriers by up to 0.7 eV, and the standard errors leave that out.", "A stack has a gap if r²SCAN gives it over 0.3 eV at its one k-point. The others are averaged in, and the mean is unsound if they are the majority.", "By our own rule, a cell is partly crystallised if its cations' strongest Bragg peak is over half a perfect crystal's. Glassy ones have 0.15 to 0.4 of it, and some lie between.", "The hybrid's gaps of these glasses can miss those of real films by about 2 eV either way. Silica's is 9.9 eV against a measured 8.9 (Afanas'ev and Stesmans, 2000)."], "caution": "Some of these results are doubtful; see the notes after them.", "this_stack": {"electron_barrier_ev": 3.201, "hole_barrier_ev": 2.916, "r2scan_gap_at_one_k_point_ev": 1.122}, "mean_of_all_stacks": {"electron_barrier_ev": 2.948, "hole_barrier_ev": 3.164, "percent_with_a_gap": 100.0}, "partly_crystallised": false, "strongest_bragg_peak_of_the_cations": 0.177, "mean_atom_of_the_channel_faces": {"bonds_to_insulator_anions": 2.062, "bonds_to_insulator_cations": 0.0, "bonds_along_the_face": 0.0, "share_with_under_four_bonds": 0.0}, "largest_force_left_ev_angstrom": 0.334, "quench_ps": 13.8, "structure_from_learned_potential": {"lattice_angstrom": [[12.697, 0.0, 0.0], [0.0, 12.697, 0.0], [0.0, 0.0, 33.705]], "sites_fractional": [["Ga", 0.0303, 0.018, 0.4744], ["In", 0.2499, 0.2673, 0.4586], ["Ga", 0.976, 0.4763, 0.4623], ["In", 0.2519, 0.7378, 0.4688], ["Ga", 0.4501, 0.9771, 0.4763], ["In", 0.7694, 0.28, 0.4754], ["Ga", 0.4456, 0.4664, 0.4731], ["In", 0.748, 0.7443, 0.4798], ["Sb", 0.103, 0.3736, 0.4132], ["Sb", 0.382, 0.1213, 0.4228], ["Sb", 0.1117, 0.8688, 0.4219], ["Sb", 0.3935, 0.6225, 0.4233], ["Sb", 0.6037, 0.3702, 0.4294], ["Sb", 0.8891, 0.1323, 0.4272], ["Sb", 0.6074, 0.8745, 0.4338], ["Sb", 0.8739, 0.6291, 0.4245], ["Ga", 0.9892, 0.2413, 0.373], ["In", 0.2457, 0.9953, 0.3766], ["Ga", 0.9955, 0.7468, 0.3759], ["In", 0.2524, 0.5045, 0.3763], ["Ga", 0.5012, 0.248, 0.377], ["In", 0.7487, 0.0004, 0.3818], ["Ga", 0.5065, 0.7536, 0.378], ["In", 0.7411, 0.4952, 0.379], ["Sb", 0.1164, 0.125, 0.3296], ["Sb", 0.3836, 0.375, 0.3296], ["Sb", 0.1164, 0.625, 0.3296], ["Sb", 0.3836, 0.875, 0.3296], ["Sb", 0.6164, 0.125, 0.3296], ["Sb", 0.8836, 0.375, 0.3296], ["Sb", 0.6164, 0.625, 0.3296], ["Sb", 0.8836, 0.875, 0.3296], ["Ga", 0.0, 0.0, 0.2825], ["In", 0.25, 0.25, 0.2825], ["Ga", 0.0, 0.5, 0.2825], ["In", 0.25, 0.75, 0.2825], ["Ga", 0.5, 0.0, 0.2825], ["In", 0.75, 0.25, 0.2825], ["Ga", 0.5, 0.5, 0.2825], ["In", 0.75, 0.75, 0.2825], ["Sb", 0.1164, 0.375, 0.2355], ["Sb", 0.3836, 0.125, 0.2355], ["Sb", 0.1164, 0.875, 0.2355], ["Sb", 0.3836, 0.625, 0.2355], ["Sb", 0.6164, 0.375, 0.2355], ["Sb", 0.8836, 0.125, 0.2355], ["Sb", 0.6164, 0.875, 0.2355], ["Sb", 0.8836, 0.625, 0.2355], ["Ga", 0.0, 0.25, 0.1884], ["In", 0.25, 0.0, 0.1884], ["Ga", 0.0, 0.75, 0.1884], ["In", 0.25, 0.5, 0.1884], ["Ga", 0.5, 0.25, 0.1884], ["In", 0.75, 0.0, 0.1884], ["Ga", 0.5, 0.75, 0.1884], ["In", 0.75, 0.5, 0.1884], ["Sb", 0.1164, 0.125, 0.1413], ["Sb", 0.3836, 0.375, 0.1413], ["Sb", 0.1164, 0.625, 0.1413], ["Sb", 0.3836, 0.875, 0.1413], ["Sb", 0.6164, 0.125, 0.1413], ["Sb", 0.8836, 0.375, 0.1413], ["Sb", 0.6164, 0.625, 0.1413], ["Sb", 0.8836, 0.875, 0.1413], ["Ga", 0.0022, 0.001, 0.0969], ["In", 0.249, 0.2531, 0.0926], ["Ga", 0.0048, 0.4967, 0.0936], ["In", 0.2454, 0.7561, 0.0959], ["Ga", 0.5008, 0.9951, 0.094], ["In", 0.7514, 0.2504, 0.094], ["Ga", 0.5039, 0.4953, 0.0958], ["In", 0.7452, 0.754, 0.093], ["Sb", 0.1221, 0.3832, 0.0424], ["Sb", 0.3861, 0.1198, 0.0484], ["Sb", 0.128, 0.8966, 0.049], ["Sb", 0.3831, 0.6262, 0.055], ["Sb", 0.6192, 0.3745, 0.0471], ["Sb", 0.8937, 0.1265, 0.0502], ["Sb", 0.6216, 0.8833, 0.0424], ["Sb", 0.8795, 0.6202, 0.0485], ["Ga", 0.0005, 0.2488, 0.9999], ["In", 0.2181, 0.0581, 0.9969], ["Ga", 0.9847, 0.7775, 0.0171], ["In", 0.2835, 0.5005, 0.9993], ["Ga", 0.5361, 0.2135, 0.006], ["In", 0.7788, 0.9999, 0.998], ["Ga", 0.5131, 0.7286, 0.0084], ["In", 0.7312, 0.5181, 0.9981], ["O", 0.5155, 0.4478, 0.8945], ["Sc", 0.4454, 0.7944, 0.9069], ["Hf", 0.7105, 0.8395, 0.8089], ["O", 0.8159, 0.3271, 0.7074], ["O", 0.2432, 0.9789, 0.8286], ["O", 0.2789, 0.7965, 0.7878], ["O", 0.7476, 0.2316, 0.534], ["Hf", 0.2172, 0.9377, 0.5288], ["O", 0.2025, 0.1262, 0.8712], ["Hf", 0.7035, 0.287, 0.5897], ["Sc", 0.2123, 0.6186, 0.6627], ["O", 0.3977, 0.4916, 0.9529], ["O", 0.6449, 0.5069, 0.7524], ["O", 0.8122, 0.4142, 0.7908], ["O", 0.5678, 0.6119, 0.6857], ["Hf", 0.9318, 0.3775, 0.9147], ["Sc", 0.4563, 0.6429, 0.6463], ["Sc", 0.4341, 0.8697, 0.7916], ["O", 0.3116, 0.4125, 0.4814], ["O", 0.8468, 0.4745, 0.874], ["O", 0.0432, 0.7404, 0.9671], ["O", 0.6508, 0.2771, 0.7619], ["O", 0.8227, 0.762, 0.634], ["O", 0.2557, 0.7455, 0.7026], ["O", 0.8125, 0.8712, 0.9103], ["O", 0.531, 0.2464, 0.5852], ["O", 0.2489, 0.6121, 0.5126], ["O", 0.0513, 0.5034, 0.5086], ["Hf", 0.8877, 0.0342, 0.7904], ["O", 0.4936, 0.4663, 0.5242], ["O", 0.6182, 0.2943, 0.9246], ["O", 0.1413, 0.894, 0.6588], ["Hf", 0.9808, 0.7944, 0.6465], ["Sc", 0.4795, 0.1899, 0.7515], ["O", 0.8938, 0.5608, 0.5706], ["Hf", 0.9419, 0.4281, 0.5505], ["O", 0.6245, 0.4231, 0.579], ["Hf", 0.4278, 0.1251, 0.5665], ["Hf", 0.6977, 0.217, 0.7081], ["O", 0.4856, 0.0493, 0.5213], ["O", 0.9796, 0.7182, 0.6966], ["O", 0.3427, 0.12, 0.7653], ["O", 0.4651, 0.4974, 0.8147], ["O", 0.6444, 0.263, 0.6541], ["Sc", 0.5242, 0.6278, 0.8427], ["O", 0.0616, 0.304, 0.9016], ["O", 0.8328, 0.615, 0.7643], ["Sc", 0.6541, 0.9451, 0.7252], ["O", 0.0314, 0.2635, 0.7481], ["Sc", 0.8654, 0.1222, 0.5528], ["O", 0.2952, 0.3315, 0.9146], ["O", 0.6627, 0.1534, 0.9887], ["Hf", 0.2825, 0.9104, 0.6929], ["O", 0.0593, 0.0958, 0.705], ["O", 0.8036, 0.2942, 0.8964], ["Hf", 0.291, 0.5072, 0.9026], ["O", 0.9473, 0.1435, 0.6421], ["O", 0.7796, 0.9327, 0.7649], ["Sc", 0.7787, 0.2595, 0.8034], ["Hf", 0.2167, 0.8192, 0.6101], ["Hf", 0.9598, 0.7728, 0.8375], ["O", 0.9863, 0.6063, 0.8199], ["O", 0.4338, 0.781, 0.8408], ["O", 0.3263, 0.8997, 0.4862], ["O", 0.4054, 0.3627, 0.6371], ["O", 0.4492, 0.2746, 0.7039], ["O", 0.1149, 0.7083, 0.6306], ["O", 0.4612, 0.3099, 0.79], ["Hf", 0.791, 0.0048, 0.8812], ["O", 0.9467, 0.9453, 0.6569], ["O", 0.6853, 0.5021, 0.9384], ["O", 0.1188, 0.1901, 0.9744], ["O", 0.8401, 0.801, 0.5276], ["O", 0.8307, 0.0638, 0.9392], ["O", 0.5449, 0.7775, 0.6386], ["O", 0.1244, 0.82, 0.8448], ["O", 0.7545, 0.136, 0.6019], ["O", 0.1628, 0.6184, 0.876], ["O", 0.1968, 0.5497, 0.9484], ["Hf", 0.4593, 0.2989, 0.914], ["O", 0.6821, 0.6409, 0.6016], ["O", 0.8804, 0.3967, 0.494], ["Hf", 0.5891, 0.4078, 0.7961], ["O", 0.8917, 0.2923, 0.9652], ["O", 0.1399, 0.172, 0.6131], ["O", 0.6226, 0.7036, 0.8019], ["O", 0.8603, 0.3394, 0.5919], ["O", 0.5992, 0.6168, 0.9927], ["O", 0.9715, 0.4966, 0.73], ["O", 0.343, 0.4782, 0.7471], ["Hf", 0.1647, 0.1814, 0.5529], ["Hf", 0.1843, 0.2188, 0.9178], ["O", 0.9652, 0.7678, 0.5851], ["Sc", 0.493, 0.2283, 0.6487], ["O", 0.6566, 0.3143, 0.8384], ["O", 0.8313, 0.1168, 0.8368], ["O", 0.4881, 0.9414, 0.9113], ["O", 0.1166, 0.929, 0.5812], ["O", 0.011, 0.797, 0.78], ["Hf", 0.9638, 0.8911, 0.5481], ["Hf", 0.3354, 0.4033, 0.6929], ["O", 0.4432, 0.2439, 0.9666], ["O", 0.4684, 0.5526, 0.5977], ["O", 0.6627, 0.94, 0.8513], ["O", 0.4509, 0.7211, 0.9591], ["Hf", 0.3487, 0.6404, 0.5591], ["O", 0.0811, 0.3925, 0.5748], ["O", 0.2444, 0.448, 0.8507], ["O", 0.0392, 0.0188, 0.7915], ["Sc", 0.0116, 0.2757, 0.6164], ["O", 0.5693, 0.681, 0.8961], ["O", 0.8708, 0.9119, 0.8347], ["O", 0.3449, 0.8879, 0.6348], ["Hf", 0.0951, 0.3888, 0.724], ["O", 0.9748, 0.7299, 0.8955], ["O", 0.9187, 0.0174, 0.5105], ["Hf", 0.5339, 0.5764, 0.938], ["O", 0.1863, 0.4706, 0.681], ["O", 0.2447, 0.0652, 0.6768], ["O", 0.8011, 0.1074, 0.6917], ["O", 0.6637, 0.521, 0.8397], ["O", 0.1377, 0.6202, 0.7585], ["Hf", 0.8072, 0.479, 0.7288], ["O", 0.8781, 0.9838, 0.5845], ["O", 0.7155, 0.6363, 0.5252], ["Hf", 0.0887, 0.0488, 0.65], ["Hf", 0.2733, 0.737, 0.8477], ["Hf", 0.138, 0.5431, 0.8156], ["O", 0.0431, 0.9528, 0.9075], ["O", 0.3567, 0.5724, 0.6845], ["O", 0.4542, 0.0152, 0.8228], ["Hf", 0.3056, 0.6464, 0.7479], ["Hf", 0.3234, 0.1236, 0.8269], ["O", 0.5936, 0.0985, 0.7239], ["O", 0.4695, 0.074, 0.6222], ["O", 0.0812, 0.8775, 0.5067], ["Hf", 0.5949, 0.5745, 0.5563], ["O", 0.897, 0.8756, 0.9908], ["Hf", 0.1958, 0.451, 0.5256], ["O", 0.2814, 0.0591, 0.5606], ["O", 0.583, 0.8914, 0.7744], ["O", 0.843, 0.1651, 0.7603], ["Hf", 0.1433, 0.9015, 0.7891], ["Hf", 0.9488, 0.8539, 0.934], ["O", 0.6752, 0.7755, 0.7142], ["Hf", 0.6952, 0.6934, 0.6603], ["Hf", 0.4405, 0.3891, 0.5784], ["Hf", 0.5364, 0.0383, 0.8731], ["O", 0.485, 0.6804, 0.5377], ["O", 0.2819, 0.6082, 0.8084], ["O", 0.8099, 0.7184, 0.8327], ["O", 0.234, 0.2944, 0.7152], ["O", 0.4386, 0.1728, 0.8755], ["O", 0.3004, 0.4799, 0.5682], ["O", 0.2152, 0.9633, 0.7426], ["O", 0.1594, 0.4223, 0.7811], ["O", 0.6693, 0.1033, 0.8973], ["O", 0.774, 0.5747, 0.6849], ["Hf", 0.068, 0.6263, 0.9269], ["O", 0.4489, 0.7094, 0.7541], ["O", 0.3101, 0.6792, 0.6169], ["Hf", 0.5951, 0.6603, 0.7428], ["O", 0.2722, 0.7968, 0.5542], ["O", 0.1688, 0.2957, 0.5119], ["O", 0.3725, 0.6313, 0.8843], ["O", 0.1442, 0.0759, 0.5047], ["Hf", 0.9407, 0.2063, 0.705], ["O", 0.6655, 0.9591, 0.6597], ["O", 0.4463, 0.9257, 0.7018], ["Hf", 0.1906, 0.9652, 0.8882], ["Hf", 0.3279, 0.4015, 0.8009], ["Hf", 0.7424, 0.1988, 0.9395], ["Sc", 0.2082, 0.1359, 0.728], ["Hf", 0.9843, 0.6558, 0.7481], ["Hf", 0.8114, 0.0271, 0.6391], ["Hf", 0.8208, 0.6927, 0.5741], ["Hf", 0.6864, 0.4108, 0.8869], ["O", 0.2845, 0.8368, 0.897], ["O", 0.2362, 0.0528, 0.9366], ["O", 0.0184, 0.3212, 0.674], ["O", 0.3391, 0.2587, 0.5608], ["O", 0.0024, 0.1944, 0.5568], ["O", 0.2724, 0.2624, 0.8156], ["Hf", 0.5046, 0.9266, 0.648], ["O", 0.9755, 0.5119, 0.9396], ["Hf", 0.8174, 0.5552, 0.8226]]}, "structure_after_r2scan": {"lattice_angstrom": [[12.697, 0.0, 0.0], [0.0, 12.697, 0.0], [0.0, 0.0, 33.705]], "sites_fractional": [["Ga", 0.0282, 0.0166, 0.4724], ["In", 0.2516, 0.2667, 0.4575], ["Ga", 0.9783, 0.4742, 0.4614], ["In", 0.2513, 0.7405, 0.4693], ["Ga", 0.4521, 0.9744, 0.4751], ["In", 0.7687, 0.2809, 0.4742], ["Ga", 0.4465, 0.4683, 0.4715], ["In", 0.7506, 0.7433, 0.4789], ["Sb", 0.1052, 0.3726, 0.4123], ["Sb", 0.3835, 0.1209, 0.4227], ["Sb", 0.1108, 0.8663, 0.422], ["Sb", 0.3937, 0.6274, 0.4234], ["Sb", 0.6032, 0.3692, 0.4287], ["Sb", 0.8901, 0.1357, 0.4267], ["Sb", 0.6093, 0.8725, 0.4331], ["Sb", 0.8768, 0.6287, 0.4244], ["Ga", 0.9899, 0.2421, 0.3721], ["In", 0.2455, 0.9949, 0.377], ["Ga", 0.9955, 0.7462, 0.3751], ["In", 0.2544, 0.5071, 0.3766], ["Ga", 0.501, 0.2473, 0.3764], ["In", 0.7495, 0.0016, 0.3823], ["Ga", 0.507, 0.754, 0.3774], ["In", 0.7413, 0.4955, 0.3793], ["Sb", 0.1164, 0.125, 0.3296], ["Sb", 0.3836, 0.375, 0.3296], ["Sb", 0.1164, 0.625, 0.3296], ["Sb", 0.3836, 0.875, 0.3296], ["Sb", 0.6164, 0.125, 0.3296], ["Sb", 0.8836, 0.375, 0.3296], ["Sb", 0.6164, 0.625, 0.3296], ["Sb", 0.8836, 0.875, 0.3296], ["Ga", 0.0, 0.0, 0.2825], ["In", 0.25, 0.25, 0.2825], ["Ga", 0.0, 0.5, 0.2825], ["In", 0.25, 0.75, 0.2825], ["Ga", 0.5, 0.0, 0.2825], ["In", 0.75, 0.25, 0.2825], ["Ga", 0.5, 0.5, 0.2825], ["In", 0.75, 0.75, 0.2825], ["Sb", 0.1164, 0.375, 0.2355], ["Sb", 0.3836, 0.125, 0.2355], ["Sb", 0.1164, 0.875, 0.2355], ["Sb", 0.3836, 0.625, 0.2355], ["Sb", 0.6164, 0.375, 0.2355], ["Sb", 0.8836, 0.125, 0.2355], ["Sb", 0.6164, 0.875, 0.2355], ["Sb", 0.8836, 0.625, 0.2355], ["Ga", 0.0, 0.25, 0.1884], ["In", 0.25, 0.0, 0.1884], ["Ga", 0.0, 0.75, 0.1884], ["In", 0.25, 0.5, 0.1884], ["Ga", 0.5, 0.25, 0.1884], ["In", 0.75, 0.0, 0.1884], ["Ga", 0.5, 0.75, 0.1884], ["In", 0.75, 0.5, 0.1884], ["Sb", 0.1164, 0.125, 0.1413], ["Sb", 0.3836, 0.375, 0.1413], ["Sb", 0.1164, 0.625, 0.1413], ["Sb", 0.3836, 0.875, 0.1413], ["Sb", 0.6164, 0.125, 0.1413], ["Sb", 0.8836, 0.375, 0.1413], ["Sb", 0.6164, 0.625, 0.1413], ["Sb", 0.8836, 0.875, 0.1413], ["Ga", 0.002, 0.0007, 0.0964], ["In", 0.2509, 0.251, 0.0928], ["Ga", 0.0065, 0.4959, 0.0938], ["In", 0.2471, 0.755, 0.0956], ["Ga", 0.5023, 0.9942, 0.0929], ["In", 0.7495, 0.2507, 0.0929], ["Ga", 0.5053, 0.4932, 0.0957], ["In", 0.7473, 0.7514, 0.0926], ["Sb", 0.1259, 0.383, 0.0429], ["Sb", 0.3855, 0.1188, 0.0468], ["Sb", 0.1281, 0.8947, 0.0481], ["Sb", 0.3865, 0.625, 0.0549], ["Sb", 0.6132, 0.3697, 0.0452], ["Sb", 0.8918, 0.1243, 0.0495], ["Sb", 0.6246, 0.8809, 0.0409], ["Sb", 0.8815, 0.6162, 0.0476], ["Ga", 0.0053, 0.2466, 0.0017], ["In", 0.2193, 0.0529, 0.996], ["Ga", 0.9863, 0.7738, 0.016], ["In", 0.2846, 0.5007, 0.9994], ["Ga", 0.5263, 0.2144, 0.0004], ["In", 0.7843, 0.9942, 0.9964], ["Ga", 0.5209, 0.7208, 0.0083], ["In", 0.736, 0.5083, 0.9982], ["O", 0.5164, 0.4425, 0.8933], ["Sc", 0.4463, 0.7778, 0.908], ["Hf", 0.7225, 0.8308, 0.8048], ["O", 0.8213, 0.3197, 0.706], ["O", 0.248, 0.9764, 0.8294], ["O", 0.2856, 0.7895, 0.7873], ["O", 0.7467, 0.2308, 0.5322], ["Hf", 0.2181, 0.9389, 0.528], ["O", 0.2085, 0.131, 0.8696], ["Hf", 0.705, 0.2866, 0.5883], ["Sc", 0.2128, 0.6202, 0.6629], ["O", 0.3967, 0.4907, 0.9533], ["O", 0.6547, 0.5032, 0.7492], ["O", 0.8158, 0.4084, 0.7888], ["O", 0.5715, 0.6068, 0.6841], ["Hf", 0.932, 0.3725, 0.9163], ["Sc", 0.4583, 0.6415, 0.6452], ["Sc", 0.4431, 0.8553, 0.7896], ["O", 0.3122, 0.4136, 0.4793], ["O", 0.8531, 0.4636, 0.8716], ["O", 0.0451, 0.7346, 0.9661], ["O", 0.6658, 0.2699, 0.7606], ["O", 0.8287, 0.7526, 0.6336], ["O", 0.2573, 0.745, 0.7027], ["O", 0.8176, 0.8622, 0.9083], ["O", 0.535, 0.2449, 0.5829], ["O", 0.2495, 0.6119, 0.5115], ["O", 0.0535, 0.5003, 0.5076], ["Hf", 0.899, 0.0277, 0.789], ["O", 0.4966, 0.4642, 0.5222], ["O", 0.6085, 0.2769, 0.9157], ["O", 0.1429, 0.888, 0.6583], ["Hf", 0.9848, 0.7877, 0.6453], ["Sc", 0.4734, 0.186, 0.7487], ["O", 0.8973, 0.5572, 0.5689], ["Hf", 0.9447, 0.4239, 0.5491], ["O", 0.6275, 0.4231, 0.5772], ["Hf", 0.4286, 0.1253, 0.5641], ["Hf", 0.6989, 0.2144, 0.7052], ["O", 0.4872, 0.046, 0.5202], ["O", 0.9933, 0.7062, 0.6948], ["O", 0.3259, 0.155, 0.7727], ["O", 0.4776, 0.4949, 0.8126], ["O", 0.6471, 0.2622, 0.6516], ["Sc", 0.5356, 0.6228, 0.8421], ["O", 0.0605, 0.2987, 0.9015], ["O", 0.8424, 0.6082, 0.7621], ["Sc", 0.6625, 0.9455, 0.7232], ["O", 0.0617, 0.2438, 0.7445], ["Sc", 0.8617, 0.1179, 0.5502], ["O", 0.2887, 0.331, 0.9166], ["O", 0.6545, 0.1528, 0.9862], ["Hf", 0.2827, 0.9114, 0.6922], ["O", 0.0531, 0.0785, 0.7039], ["O", 0.8015, 0.2908, 0.9001], ["Hf", 0.2911, 0.5015, 0.9031], ["O", 0.9469, 0.1413, 0.6424], ["O", 0.7893, 0.9304, 0.7622], ["Sc", 0.787, 0.2521, 0.802], ["Hf", 0.22, 0.818, 0.6089], ["Hf", 0.9699, 0.7642, 0.8351], ["O", 0.9959, 0.5974, 0.8175], ["O", 0.4413, 0.7728, 0.8399], ["O", 0.3259, 0.9005, 0.4849], ["O", 0.4113, 0.3647, 0.6352], ["O", 0.4525, 0.2665, 0.7], ["O", 0.1187, 0.7052, 0.6276], ["O", 0.4739, 0.3203, 0.7772], ["Hf", 0.7975, 0.9945, 0.8788], ["O", 0.9479, 0.9393, 0.6538], ["O", 0.687, 0.4848, 0.9389], ["O", 0.1221, 0.1853, 0.9754], ["O", 0.8418, 0.799, 0.5267], ["O", 0.828, 0.0569, 0.9376], ["O", 0.5455, 0.7766, 0.6384], ["O", 0.1315, 0.8148, 0.8438], ["O", 0.7571, 0.1349, 0.6003], ["O", 0.1652, 0.6098, 0.8748], ["O", 0.1969, 0.5482, 0.9488], ["Hf", 0.4505, 0.2833, 0.9044], ["O", 0.6834, 0.6415, 0.5997], ["O", 0.8823, 0.3939, 0.4926], ["Hf", 0.6036, 0.4028, 0.7923], ["O", 0.9012, 0.2948, 0.9676], ["O", 0.1372, 0.169, 0.6115], ["O", 0.6301, 0.6976, 0.7998], ["O", 0.8626, 0.3374, 0.5907], ["O", 0.6079, 0.6108, 0.992], ["O", 0.9794, 0.4849, 0.7297], ["O", 0.3514, 0.4737, 0.7458], ["Hf", 0.159, 0.1812, 0.5511], ["Hf", 0.1834, 0.2162, 0.9183], ["O", 0.9672, 0.7658, 0.5839], ["Sc", 0.4953, 0.2261, 0.6451], ["O", 0.6635, 0.3079, 0.8358], ["O", 0.8373, 0.1084, 0.8351], ["O", 0.5069, 0.9164, 0.9119], ["O", 0.1193, 0.9314, 0.5815], ["O", 0.0249, 0.7881, 0.778], ["Hf", 0.9654, 0.889, 0.5472], ["Hf", 0.3426, 0.401, 0.6912], ["O", 0.4375, 0.2394, 0.9597], ["O", 0.4707, 0.554, 0.5956], ["O", 0.673, 0.9248, 0.8477], ["O", 0.4533, 0.7077, 0.9601], ["Hf", 0.3504, 0.6403, 0.5581], ["O", 0.0831, 0.3843, 0.5735], ["O", 0.2503, 0.4414, 0.85], ["O", 0.0504, 0.0147, 0.7901], ["Sc", 0.0114, 0.2738, 0.6161], ["O", 0.5719, 0.6672, 0.8967], ["O", 0.8813, 0.9035, 0.8322], ["O", 0.3462, 0.8884, 0.6339], ["Hf", 0.108, 0.383, 0.7223], ["O", 0.9809, 0.7248, 0.8933], ["O", 0.9177, 0.012, 0.5085], ["Hf", 0.5364, 0.5637, 0.9389], ["O", 0.1922, 0.4689, 0.6802], ["O", 0.2381, 0.0631, 0.6766], ["O", 0.8014, 0.1025, 0.6922], ["O", 0.6712, 0.5156, 0.8383], ["O", 0.147, 0.602, 0.756], ["Hf", 0.8157, 0.4734, 0.7265], ["O", 0.8787, 0.9829, 0.583], ["O", 0.7186, 0.6336, 0.5234], ["Hf", 0.0897, 0.0425, 0.6479], ["Hf", 0.2778, 0.7289, 0.8472], ["Hf", 0.1473, 0.5287, 0.8141], ["O", 0.0444, 0.9473, 0.905], ["O", 0.3582, 0.5741, 0.6842], ["O", 0.4559, 0.0088, 0.8191], ["Hf", 0.3119, 0.6394, 0.7461], ["Hf", 0.3379, 0.1223, 0.8316], ["O", 0.595, 0.0965, 0.7233], ["O", 0.4704, 0.0724, 0.6198], ["O", 0.0847, 0.8739, 0.507], ["Hf", 0.5965, 0.5743, 0.5544], ["O", 0.8998, 0.8712, 0.9889], ["Hf", 0.1996, 0.4509, 0.5239], ["O", 0.2811, 0.0633, 0.5579], ["O", 0.5917, 0.8847, 0.7716], ["O", 0.8662, 0.1631, 0.7606], ["Hf", 0.1553, 0.8982, 0.7888], ["Hf", 0.9532, 0.8468, 0.9322], ["O", 0.6828, 0.7694, 0.7124], ["Hf", 0.7, 0.6859, 0.6586], ["Hf", 0.4439, 0.3885, 0.5761], ["Hf", 0.5422, 0.011, 0.8712], ["O", 0.4852, 0.6789, 0.5351], ["O", 0.2888, 0.5991, 0.8072], ["O", 0.8195, 0.7106, 0.8298], ["O", 0.2425, 0.2899, 0.7101], ["O", 0.4417, 0.1301, 0.8828], ["O", 0.3035, 0.4797, 0.5665], ["O", 0.2322, 0.9673, 0.7443], ["O", 0.1766, 0.4036, 0.7814], ["O", 0.6698, 0.087, 0.8929], ["O", 0.7796, 0.5664, 0.6821], ["Hf", 0.069, 0.6208, 0.926], ["O", 0.4552, 0.7051, 0.7527], ["O", 0.3132, 0.6796, 0.6164], ["Hf", 0.6015, 0.6561, 0.7406], ["O", 0.2738, 0.7965, 0.5527], ["O", 0.1701, 0.2947, 0.5102], ["O", 0.3722, 0.6269, 0.8839], ["O", 0.1405, 0.0746, 0.5032], ["Hf", 0.9469, 0.1988, 0.7047], ["O", 0.6682, 0.9583, 0.6583], ["O", 0.4466, 0.9271, 0.7006], ["Hf", 0.1938, 0.9604, 0.8868], ["Hf", 0.349, 0.4023, 0.8023], ["Hf", 0.7284, 0.185, 0.9356], ["Sc", 0.1935, 0.1382, 0.7297], ["Hf", 0.9947, 0.6464, 0.747], ["Hf", 0.8148, 0.0266, 0.6377], ["Hf", 0.8244, 0.6889, 0.5727], ["Hf", 0.6842, 0.402, 0.8856], ["O", 0.289, 0.833, 0.8956], ["O", 0.2332, 0.0479, 0.9354], ["O", 0.0236, 0.3166, 0.6742], ["O", 0.3461, 0.2617, 0.5577], ["O", 0.9988, 0.1905, 0.5551], ["O", 0.3762, 0.2786, 0.8424], ["Hf", 0.5055, 0.9258, 0.647], ["O", 0.9732, 0.5105, 0.9391], ["Hf", 0.8259, 0.5469, 0.8217]]}, "definitions": "The barrier for holes is the channel's valence edge less the insulator's, and that for electrons is the insulator's conduction edge less the channel's. By our own rule, the glass's valence edge passes over one filled level for every 20 anions, which in oxides usually puts it 0.2 to 0.7 eV under the highest, and with nitrogen can put it further. Its conduction edge passes over up to as many empty levels that are spread over fewer than ten atoms.", "notes_on_the_results": {"caveats": ["The channel has next to no gap in this calculation, and any that the real one has would lower the barrier for electrons."]}, "run_times": ["r²SCAN and HSE06 on the channel's crystal in our DFT code (8 atoms): 296 s on 16 vCPUs (Intel Xeon).", "melt, quench and vibrations of the glass with PET-MAD, 6 runs (87 atoms): 2,039 to 2,196 s each on 4 vCPUs (AMD EPYC).", "r²SCAN relaxation of the glass in our DFT code, 6 runs (87 atoms): 123 to 295 s each on 16 vCPUs (AMD EPYC, Intel Xeon).", "levels of the glass in our DFT code, once with HSE06 and twice with dielectric-dependent PBE0, 6 runs (87 atoms): 292 to 955 s each on 16 vCPUs (AMD EPYC, Intel Xeon).", "melt and quench of the insulator on the channel with PET-MAD, 10 runs (274 atoms): 1,063 to 1,516 s each on 16 vCPUs (AMD EPYC, Intel Xeon).", "r²SCAN relaxation of the stack in our DFT code, 10 runs (274 atoms): 603 to 1,373 s each on 16 vCPUs (AMD EPYC, Intel Xeon)."]}